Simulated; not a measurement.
{"title": "A matched pair for the selective deposition of Mo: Mo(NMe₂)₄, with no inhibitor, on Mo(110) and on ZrO₂", "precursor": "Mo(NMe₂)₄ [tetrakis(dimethylamido)molybdenum]", "co-reactant": "H₂ [hydrogen]", "series": ["Selective deposition: each precursor, with no inhibitor, on two surfaces. The first is bare Mo(110), and the second is hydroxylated monoclinic ZrO₂(-111), with 4.5 bridging OH per nm²", "Selective deposition: Mo(NMe₂)₄ [tetrakis(dimethylamido)molybdenum], with no inhibitor, on two surfaces. The first is bare Mo(110), and the second is each member in turn"], "method": "Plane-wave PAW DFT, on periodic slabs. Learned potentials quenched any glass and proposed the poses and paths, and r²SCAN+rVV10 refined the lowest, so it gives the structures, bond lengths and charges. The other functionals' energies are single points on those structures, with hybrids only where the slab has a gap. A lower pose or path may exist, and only a few sorts of first reaction were searched.", "known_errors": "Such calculations failed our test of whether they predict a measured selectivity. A kinetic rule, which we fixed beforehand, turned their energies into a call of growth on one surface, on the other, or with no selectivity. It was right for 22 of 50 published cases (44%), where always saying “no selectivity” is right for 25. Of the 25 selective cases it got 6 and had 3 backwards, and it called 9 of the other 25 selective. Where all the functionals agreed it was right for 19 of 38. On 24 further cases it got 11, as does that same guess. This tests the slabs, the energies and that rule together, and says nothing of any one energy's accuracy. The simpler comparisons of rates that are given here weren't tested themselves, and neither they nor the methods' agreement should be read as a forecast of whether or where a film grows. Each surface is one small, ideal patch, which is taken to stay as it is. A rate is that of the most reactive site that was found, however scarce, so a face with few such sites can seem as reactive as one with many. Steps, grain boundaries, dirt, later reactions, the precursor's decomposition in the gas and the growth of nuclei are left out, so a ratio of first steps' rates isn't a film's selectivity. This method's transition states missed our check against measurements: r²SCAN+rVV10 put 18 of 19, mostly of small molecules on silicon and metals, lower against the gas than experiments do, and was off by 0.38 eV on average (76% of their mean size, or 3.7 decades in a rate at 250 °C), and rev-vdW-DF2 by 0.30 eV (59%). A second check judged r²SCAN+rVV10's mean errors by pass marks that we fixed beforehand. Its measurements are mostly of small molecules, and its desorptions mostly of weakly bound ones, near 200 K. The 55 free-energy barriers to desorption from metals were 22% off, mostly too high, which passes, but is no better than guessing one value for all (rev-vdW-DF2 was 30% off, mostly too low, and misses). Without Au and Ag r²SCAN+rVV10's error is 32%, which would miss. The 31 on bare oxides and graphite were 18% off, which passes (rev-vdW-DF2 was 29% off, and misses). The 20 prefactors of desorption were 1.5 decades off, mostly too high, which only just passes, but is no better than guessing one value for all. The 16 free-energy barriers to a first reaction on metals were 26% off, mostly too low, which misses (rev-vdW-DF2 was 26% off, mostly too low, and misses). The 14 free-energy barriers to a layer's decomposition on metals were 51% off, mostly too high, which misses, and is no better than guessing one value for all (rev-vdW-DF2 was 50% off, and misses). The worst was four times too high, in a perfect layer that left its fragments no free site, and 3 more layers gave no value. The 10 chances that a precursor reacts at a collision were 4.2 decades off, too high in 8, which misses, and is no better than guessing one value for all (rev-vdW-DF2 was 4.0 decades off, too high in 8, and misses). About half of those references are our estimates from the dose that saturates a face, whereas the calculation is for its best site. The 12 chances that H₂ or CH₄ reacts at a collision with a metal were 1.6 decades off, too high in 12, which passes (rev-vdW-DF2 was 1.0 decades off, too high in 10, and passes). The 43 full layers' densities were 27% off, which misses. On metals the outcome was right for 42 of 43 molecules that react on heating, and 18 of 27 that leave whole, which misses. Another 5 of its slowest cases hadn't ended. No rate was checked for a precursor of Mo, Ru or Hf, on a native oxide, or for any precursor on a layer.", "definitions": "Energies are electronic ones, in eV, with no zero-point term. A binding energy, a top and a reaction energy count from the surface and the molecule apart, and are negative where they lie lower. A reaction's top is its highest saddle, or what stands in for one, and its products may lie higher still. Its barrier is that top above the whole molecule's bound state, as it's given. No barrier was searched between that state and the gas or a path's start, so the desorption barrier is taken as the binding's size. A reaction's values are those of the site where its path was followed, and its product may lie lower at another. A table of the fastest reaction's rates takes each method's own fastest at each temperature. A star marks what is bound to the surface, and ·H a molecule or ligand that has taken up a hydrogen.", "rates": {"about": "Rates are by transition-state theory, from each named method's energies on r²SCAN+rVV10's structures, with a value for each temperature. The spread is the range of the methods' logarithms. rev-vdW-DF2 and optB88-vdW are close kin, so their agreement shows little. Gases are ideal, with their translation, rigid rotation, symmetry number and spin. Calculated vibrations are r²SCAN+rVV10's harmonic ones, of the whole molecule and of the surface's light atoms that it engages. A small imaginary one counts as real, and any under 50 cm⁻¹ is raised to that. Estimated vibrations come from a rule of ours, which turns a gas's rigid motions into soft vibrations and is fitted to calculated ones, so their prefactors are only typical ones. On 919 calculated states, most of them outside that fit, it misses the free energy's thermal part by 12% on average (about 13-fold in a rate at 280 °C), and by far more with bulky ligands, so it's shifted to match a like calculated state where there is one. Every site is taken to cover 0.2 nm², to match the calculated one, to ignore its neighbours and to trap each molecule that strikes it while it's empty. Desorption follows from that by detailed balance. “At once” marks a constant over kT/h, about 10¹³ s⁻¹, where this theory fails and no spread is given. A reaction's rate is how fast an unreacted site is converted for good, if that were its only reaction. A product can fall back until its by-product leaves, or until a further step uses it up, which is assumed to take a second. Only the time that a site spends unreacted is counted, so a rate can exceed that step's. An H atom that splits off an arriving molecule on a metal is assumed not to return. The rate includes the wait for a molecule, so it can't exceed the collisions, and methods that all reach that limit may still differ on the barrier. Tunnelling, other conformers and a weakly bound molecule's free gliding are left out, so the spread isn't the whole error. These are single steps on an ideal face, and not rates of growth.", "celsius": [150, 250, 350], "pressures_Pa": {"precursor": 10, "co-reactant": 100}}, "surfaces": {"Mo(110)": {"is": "bare Mo(110)", "work_function_eV": {"r²SCAN+rVV10": 4.74}}, "ZrO₂": {"is": "hydroxylated monoclinic ZrO₂(-111), with 4.5 bridging OH per nm²", "note": "Every OH bridges two Zr, whereas half of those on the like face of HfO₂ are terminal, so the two differ in their sites as well as their cation.", "slab's_band_edges_from_the_vacuum_eV": {"r²SCAN+rVV10": {"highest_filled": -6.52, "lowest_empty": -2.09}, "HSE06-D3(BJ)": {"highest_filled": -7.22, "lowest_empty": -1.67}}}}, "precursor_on_the_clean_surfaces": {"Mo(110)": {"cell": "1.12 nm², 64 atoms before the gas, 3×3 k-points and 510 eV", "doubts": ["Some of these results are doubtful; see the notes after them."], "whole_molecule": {"held_by": "4 bonds between its Mo and the face's Mo and 3 bonds between its N and the face's Mo", "shortest_distances_Å": {"its Mo to the face's Mo": 2.58, "its N to the face's Mo": 2.17}, "its_most_stretched_bond": "Mo–N, by 21%", "bader_charge_of_the_bound_molecule_e": -1.09, "binding_energy_eV": {"r²SCAN+rVV10": -4.32, "rev-vdW-DF2": -3.89, "optB88-vdW": -3.87, "spread": "0.45 eV (10%)"}, "vibrations": "calculated", "desorption": {"log10_prefactor_per_second_at_250_C": 22.2, "log10_rate_constant_per_second": {"r²SCAN+rVV10": [-28.9, -19.1, -12.5], "rev-vdW-DF2": [-23.8, -15.0, -9.1], "optB88-vdW": [-23.6, -14.8, -8.9], "spread": [5.3, 4.3, 3.6]}}}, "fastest_reaction_by_r²SCAN+rVV10_at_250_C": {"equation": "Mo(NMe₂)₄ → C₈H₂₃MoN₄* + H*, by C–H scission", "doubts": ["Some of these results are doubtful; see the notes after them."], "sort": "scission of one of its C–H bonds", "lengths_at_its_top_Å": {"C–H, parting": 1.52}, "bader_charge_of_the_gas's_atoms_at_its_end_e": -1.89, "reaction_energy_eV": {"r²SCAN+rVV10": -5.67, "rev-vdW-DF2": -5.12, "optB88-vdW": -4.99, "spread": "0.68 eV (12%)"}, "vibrations": "calculated and estimated", "log10_prefactor_per_second_at_250_C": 13.0, "notes_on_the_results": {"doubts": ["Its reaction energy is that of a lower form of the product, to which no way was calculated."]}}, "other_reactions": [{"equation": "Mo(NMe₂)₄ → Mo(NMe₂)₃* + NMe₂*", "doubts": ["Some of these results are doubtful; see the notes after them."], "r²SCAN+rVV10": {"reaction_energy_eV": -5.16}, "notes_on_the_results": {"doubts": ["One of its bonds parts where no saddle was located, so its saddle is that of another stage."]}}], "notes_on_the_results": {"doubts": ["The bound molecule has a bond far longer than in the gas (Mo–N, by 21%), so it's only loosely called whole."]}}, "ZrO₂": {"cell": "1.33 nm², 126 atoms before the gas, 1×1 k-points and 540 eV", "doubts": ["Some of these results are doubtful; see the notes after them."], "whole_molecule": {"held_by": "2 bonds between its N and the face's Zr and 2 bonds between its Mo and the face's O", "shortest_distances_Å": {"its N to the face's Zr": 2.4, "its Mo to the face's O": 2.22}, "its_most_stretched_bond": "Mo–N, by 11%", "bader_charge_of_the_bound_molecule_e": 0.06, "binding_energy_eV": {"r²SCAN+rVV10": -1.78, "rev-vdW-DF2": -0.98, "optB88-vdW": -1.38, "HSE06-D3(BJ)": -1.82, "spread": "0.84 eV (47%)"}, "vibrations": "calculated", "desorption": {"log10_prefactor_per_second_at_250_C": 22.5, "log10_rate_constant_per_second": {"r²SCAN+rVV10": [3.2, 6.9, 9.4], "rev-vdW-DF2": [12.7, "at once", "at once"], "optB88-vdW": [8.0, 10.8, 12.6], "HSE06-D3(BJ)": [2.7, 6.5, 9.1], "spread": [10.0, null, null]}}}, "fastest_reaction_by_r²SCAN+rVV10_at_250_C": {"equation": "O–H* + Mo(NMe₂)₄ → O–Mo(NMe₂)₃* + HNMe₂", "doubts": ["Some of these results are doubtful; see the notes after them."], "sort": "exchange of its NMe₂ with the face's O–H", "lengths_at_its_top_Å": {"O–H, parting": 1.31, "H–N, forming": 1.21, "Mo–O, forming": 2.45}, "reaction_energy_with_the_by_product_in_the_gas_eV": {"r²SCAN+rVV10": -1.44, "rev-vdW-DF2": -1.19, "optB88-vdW": -1.43, "HSE06-D3(BJ)": -1.63, "ωB97M-V": -1.36, "spread": "0.44 eV (31%)"}, "the_same_with_the_product_settled_to_a_lower_form_which_the_rates_do_not_use_eV": {"r²SCAN+rVV10": -1.66, "rev-vdW-DF2": -1.41, "optB88-vdW": -1.64, "HSE06-D3(BJ)": -1.86, "ωB97M-V": -1.58, "spread": "0.45 eV (27%)"}, "vibrations": "calculated", "log10_prefactor_per_second_at_250_C": 12.4, "notes_on_the_results": {"doubts": ["The total spin changes on its way, and that crossing wasn't calculated.", "A path with a saddle 0.20 eV lower was passed over, for its poorer product or its other stages."]}}, "other_reactions": [{"equation": "Mo(NMe₂)₄ → Mo(NMe₂)₃* + NMe₂*, with further changes of bonds", "doubts": ["Some of these results are doubtful; see the notes after them."], "r²SCAN+rVV10": {"reaction_energy_eV": -3.18}, "notes_on_the_results": {"doubts": ["Another proposed path, which might be lower, came to nothing in DFT.", "Bonds other than its own changed too, and the energies include that."]}}], "notes_on_the_results": {"doubts": ["The face has rearranged under the bound molecule, in that 1 of its Zr–O bonds parted. The binding includes that, and no barrier to it was searched for.", "D3's coefficients for Mo switch near these structures, by a step of about 0.14 eV for each such atom, so HSE06-D3(BJ)'s values are less sure."]}}}, "co_reactant_on_the_clean_surface": {"Mo(110)": {"cell": "1.12 nm², 64 atoms before the gas, 3×3 k-points and 510 eV", "whole_molecule": {"held_by": "2 bonds between its H and the face's Mo", "shortest_distances_Å": {"its H to the face's Mo": 1.88}, "its_most_stretched_bond": "H–H, by 17%", "bader_charge_of_the_bound_molecule_e": -0.17, "binding_energy_eV": {"r²SCAN+rVV10": -0.5, "rev-vdW-DF2": -0.4, "optB88-vdW": -0.35, "spread": "0.15 eV (30%)"}, "vibrations": "calculated", "desorption": {"log10_prefactor_per_second_at_250_C": 14.5, "log10_rate_constant_per_second": {"r²SCAN+rVV10": [9.2, 10.2, 10.9], "rev-vdW-DF2": [10.3, 11.1, 11.7], "optB88-vdW": [10.9, 11.6, 12.1], "spread": [1.7, 1.4, 1.2]}}}, "fastest_reaction_by_r²SCAN+rVV10_at_250_C": {"equation": "H₂ → H* + H*", "sort": "scission of its H–H bond", "lengths_at_its_top_Å": {"H–H, parting": 1.06}, "bader_charge_of_the_gas's_atoms_at_its_end_e": -0.98, "barrier_eV": {"r²SCAN+rVV10": 0.05, "rev-vdW-DF2": 0.07, "optB88-vdW": 0.08, "spread": "0.03 eV"}, "top_eV": {"r²SCAN+rVV10": -0.45, "rev-vdW-DF2": -0.34, "optB88-vdW": -0.27, "spread": "0.18 eV (40%)"}, "reaction_energy_eV": {"r²SCAN+rVV10": -1.62, "rev-vdW-DF2": -1.41, "optB88-vdW": -1.33, "spread": "0.29 eV (18%)"}, "vibrations": "calculated"}, "log10_rate_of_the_fastest_reaction_per_site_per_second": {"r²SCAN+rVV10": [6.3, 6.2, 6.2], "rev-vdW-DF2": [6.3, 6.2, 6.1], "optB88-vdW": [6.2, 6.2, 6.1], "spread": [0.1, 0.0, 0.1]}}}, "co_reactant_on_what_the_precursor_leaves_at_250_C": {"ZrO₂": {"cell": "1.33 nm², 153 atoms before the gas, 1×1 k-points and 540 eV", "doubts": ["Some of these results are doubtful; see the notes after them."], "whole_molecule": {"held_by": "2 bonds between its H and the face's Mo", "shortest_distances_Å": {"its H to the face's Mo": 1.74}, "its_most_stretched_bond": "H–H, by 27%", "bader_charge_of_the_bound_molecule_e": -0.22, "binding_energy_eV": {"r²SCAN+rVV10": -0.23, "rev-vdW-DF2": -0.17, "optB88-vdW": -0.14, "HSE06-D3(BJ)": -0.03, "ωB97M-V": 0.02, "spread": "0.25 eV (109%)"}, "vibrations": "calculated", "desorption": {"log10_rate_constant_per_second": {"r²SCAN+rVV10": ["at once", "at once", "at once"], "rev-vdW-DF2": ["at once", "at once", "at once"], "optB88-vdW": ["at once", "at once", "at once"], "HSE06-D3(BJ)": ["at once", "at once", "at once"], "ωB97M-V": ["at once", "at once", "at once"]}}}, "fastest_reaction_by_r²SCAN+rVV10_at_250_C": {"equation": "Mo(NMe₂)₃* + H₂ → MoH(NMe₂)₂* + HNMe₂, with further changes of bonds", "sort": "transfer of its hydrogen to the fragment's NMe₂", "lengths_at_its_top_Å": {"H–H, parting": 0.94, "H–N, forming": 1.38, "Mo–H, forming": 1.83}, "barrier_eV": {"r²SCAN+rVV10": 0.92, "rev-vdW-DF2": 0.96, "optB88-vdW": 0.98, "HSE06-D3(BJ)": 0.66, "ωB97M-V": 0.72, "spread": "0.32 eV (35%)"}, "top_eV": {"r²SCAN+rVV10": 0.7, "rev-vdW-DF2": 0.79, "optB88-vdW": 0.85, "HSE06-D3(BJ)": 0.62, "ωB97M-V": 0.74, "spread": "0.23 eV (33%)"}, "reaction_energy_with_the_by_product_in_the_gas_eV": {"r²SCAN+rVV10": 0.82, "rev-vdW-DF2": 0.73, "optB88-vdW": 0.88, "HSE06-D3(BJ)": 0.77, "ωB97M-V": 0.88, "spread": "0.15 eV (18%)"}, "desorption_barrier_of_the_by_product_eV": {"r²SCAN+rVV10": 0.7, "rev-vdW-DF2": 0.47, "optB88-vdW": 0.63, "HSE06-D3(BJ)": 0.85, "ωB97M-V": 0.89, "spread": "0.42 eV (60%)"}, "vibrations": "calculated", "log10_prefactor_per_second_at_250_C": 13.1, "notes_on_the_results": {"doubts": ["Bonds other than its own changed too, and the energies include that."]}}, "log10_rate_of_the_fastest_reaction_per_site_per_second": {"r²SCAN+rVV10": [-6.0, -4.2, -3.1], "rev-vdW-DF2": [-7.2, -5.2, -3.8], "optB88-vdW": [-7.8, -5.7, -4.3], "HSE06-D3(BJ)": [-5.2, -3.6, -2.5], "ωB97M-V": [-6.6, -4.7, -3.4], "spread": [2.6, 2.1]}, "notes_on_the_results": {"doubts": ["The face has rearranged under the bound molecule, in that 1 of its Mo–O bonds parted. The binding includes that, and no barrier to it was searched for.", "The bound molecule has a bond far longer than in the gas (H–H, by 27%), so it's only loosely called whole."]}}}, "comparison": {"about": "These are calculated steps on ideal slabs, and no forecast of whether or where a film grows, even where the methods agree. A rule that we built on such steps called 22 of 50 published cases of selective deposition rightly (44%), where always saying “no selectivity” gets 25. What follows comes from the same states as the rates above. The precursor's uptake is how often an empty site gains it for at least a second. Where the bound molecule stays that long, every collision is assumed to count, less any that a calculated saddle before that state turns back. Otherwise it's the collisions times the chance of its likeliest reaction that leaves its central atom there. It has a range where a product can fall back or carry that atom off, or where the whole molecule, if it ignored its neighbours, would fill most sites but leaves within a second, as the further step that uses that state up takes a second or no time. Where r²SCAN+rVV10 has a by-product leave within that second, its calculated exit is the further step, and gives no range.", "log10_of_the_precursor's_uptake_on_Mo(110)_over_that_on_ZrO₂": {"r²SCAN+rVV10": [0.0, 0.4], "rev-vdW-DF2": [4.0, 5.2, 6.0], "optB88-vdW": [0.2, 1.9, 3.1]}, "at_250_C": "By r²SCAN+rVV10, on Mo(110) the precursor binds by 4.3 eV and stays, and is assumed to be taken up at every collision, which is an upper limit, as any barrier on its way in is left out. On Mo(110) its bound state already has a bond far longer than in the gas, and so is partly reacted. On ZrO₂ the precursor is taken up by reacting (O–H* + Mo(NMe₂)₄ → O–Mo(NMe₂)₃* + HNMe₂), at about 10^4 s⁻¹. Its calculated uptake is within tenfold on the two by r²SCAN+rVV10, but at least tenfold faster on Mo(110) by rev-vdW-DF2 and optB88-vdW. It's over 1 s⁻¹ on both by r²SCAN+rVV10 and optB88-vdW."}, "run_times": {"about": "Measured hours of all the calculations that this pair draws on, most of which other records share. A card is a GPU.", "programs": ["dft", "dft", "PET-MAD-S 1.6.0", "dft-python", "simple-dftd3 1.7"], "r²SCAN+rVV10": {"core_hours": 760.91}, "rev-vdW-DF2": {"core_hours": 38.98}, "optB88-vdW": {"core_hours": 46.68}, "HSE06-D3(BJ)": {"core_hours": 163.6, "card_hours": 0.01}, "ωB97M-V": {"core_hours": 298.78, "card_hours": 0.02}, "searches, and other runs": {"core_hours": 248.72, "card_hours": 0.13}}}